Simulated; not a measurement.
{"formula": "Nb5GaSn2", "space_group": "I4/mcm", "property": "plasma frequency and Fermi velocity", "method": {"name": "r²SCAN", "program": "The DFT code and BoltzTraP2 26.3.1", "known_error": "In our tests on 28 metals, its plasma frequencies missed the measured ones by 13% in the median and were mostly too high, most of all in the magnets Fe and FeSn, at 1.7 and 2.6 times the measured."}, "notes": ["BoltzTraP2 interpolated the bands from 3272 irreducible k-points. The sums over the Fermi surface are at 300 K, without spin–orbit coupling. The plasma frequency is Drude's, unscreened. All electrons are taken to have one mean free path λ, which isn't calculated. Correlations that make electrons heavier are left out."], "values": {"plasma_frequency_eV": 2.81, "rms_fermi_velocity_1e5_m_per_s": 3.13, "resistivity_times_mean_free_path_1e-16_ohm_m2": 22.0, "lowest_plasma_frequency_eV": 2.37, "highest_plasma_frequency_eV": 3.54, "resistivity_times_mean_free_path_along_best_axis_1e-16_ohm_m2": 15.8, "resistivity_times_mean_free_path_along_worst_axis_1e-16_ohm_m2": 27.4}, "structure": {"cell": {"a": 10.675, "c": 5.154}, "sites": [["Nb", "4b", 0, 0.5, 0.25], ["Nb", "16k", 0.0711, 0.217, 0], ["Ga", "4a", 0, 0, 0.25], ["Sn", "8h", 0.1685, 0.6685, 0]], "relaxed_in": "r²SCAN", "starting_structure": "a measured one from the Crystallography Open Database"}, "ground_state": {"method": "r²SCAN", "program": "dft", "energy_above_hull_meV_per_atom": 0, "magnetic_order": "none"}, "notes_on_the_results": {"notes": ["The plasma frequency is 2.37 eV in the ab plane and 3.54 along c, with a root mean square of 2.81.", "The resistivity times λ is 27.4 × 10⁻¹⁶ Ω m² in the ab plane and 15.8 along c, with a harmonic mean of 22.0."]}, "run_times": {"this_property": ["r²SCAN single point with band energies, 13 runs (16 atoms, 160 k-points): from 10 s (bands at 42 k-points) to 2.0 min (bands at 1,170 k-points) on 16 vCPUs (AMD EPYC), summing to 12 min.", "BoltzTraP2, band interpolation and Boltzmann transport, 5 runs (16 atoms, 8 bands): from 3 s (42 irreducible k-points) to 12 s (1,170 irreducible k-points) on 4 vCPUs (AMD EPYC), summing to 26 s.", "BoltzTraP2, band interpolation and Boltzmann transport (16 atoms, 8 bands, 3,272 irreducible k-points): 63 s on 32 vCPUs (AMD EPYC).", "Together these used 3.8 vCPU-hours."]}}